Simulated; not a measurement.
{"formula": "Ca4Co2NiC5", "space_group": "C2/m", "property": "Bader charges", "method": {"name": "r²SCAN, with Bader's analysis of the density", "program": "our DFT code", "known_error": "In our tests on over 100 crystals, our DFT code's and VASP's mean charges of an element differed by 0.01 e in the median, and by about 0.3 e at most, in perchlorates, where our DFT code's match a calculation with all the electrons."}, "notes": ["Sites are numbered by element in the order of the structure's list, and are given only where an element's atoms differ by 0.05 e or more.", "A Bader charge is not an oxidation state: in a salt it's usually smaller, and in an alloy it also counts how the atoms share the space.", "Our own script averages the atoms' charges, and gives any maximum of the density on a bond between two like atoms of a non-metal or metalloid to those atoms.", "Electrons between the atoms, as in an electride, count as an atom's unless the density has a maximum there.", "The remaining notes are on the crystal's structure and ground state.", "r²SCAN puts the magnetic metals Cr, Fe and Co too low in energy beside many of their compounds, so one that has been made can seem unstable, most of all where that element is among its competing phases.", "r²SCAN can give a metal moments that are too large, or that the real one lacks, and can choose the wrong order."], "caution": "The crystal's structure or ground state is in some doubt; see the notes after the results.", "values": {"mean_charges_e": {"Ca": 1.43, "Co": -0.2, "Ni": -0.14, "C": -1.03}, "charges_of_unlike_sites_e": {"C1": -1.32, "C2": -0.9, "C3": -1.02}, "mean_basin_volumes_Å3": {"Ca": 13.7, "Co": 19.1, "Ni": 18.5, "C": 14.9}}, "structure": {"cell": {"a": 11.027, "b": 3.697, "c": 9.854, "beta": 112.33}, "sites": [["Ca", "4i", 0.1004, 0, 0.4002], ["Ca", "4i", 0.256, 0, 0.8362], ["Co", "4i", 0.4592, 0, 0.161], ["Ni", "2a", 0, 0, 0], ["C", "2b", 0, 0.5, 0], ["C", "4i", 0.3281, 0, 0.3882], ["C", "4i", 0.3981, 0, 0.3081]], "relaxed_in": "r²SCAN", "starting_structure": "a calculated one, made by putting other elements into a structure from the Materials Project or the Crystallography Open Database and relaxing it with the learned potential PET-OMat"}, "ground_state": {"method": "r²SCAN", "program": "our DFT code", "energy_above_hull_meV_per_atom": 66, "magnetic_order": "antiferromagnetic", "kind_of_order_is_decided_in_this_method": false}, "notes_on_the_results": {"notes": ["The remaining notes are on the crystal's structure and ground state.", "The magnetic order is undecided, since the lowest states are too close to rank with confidence."]}, "run_times": {"this_property": ["Our DFT code, r²SCAN single point with Bader charges (24 atoms, 375 k-points, spin-polarised): 3.0 min on 16 vCPUs (AMD EPYC)."]}}